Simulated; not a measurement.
{"formula": "Na2BeSiO4", "space_group": "P2_1/c", "property": "point defect", "of": {"defect": "Pm on Na's site", "site": ["Na", "4e", 0.0015, 0.2097, 0.1102]}, "method": {"name": "HSE06 supercell at one k-point, with the atoms held where r²SCAN left them after a search in PBEsol, and corrected for its size, with the 4f electrons of Pm held in the core, as many as Pm³⁺ has", "program": "VASP 6.6.1, with our DFT code for the band gap and the permittivities, and pydefect 0.10.1 for the correction", "known_error": "This sort of defect wasn't checked systematically, but donors' levels deeper than 0.1 eV were 0.3 eV from measured ones on average, and anion vacancies' 0.5 eV; any level at which the 4f shell of Pm gains or loses an electron is missing, and so is any charge that needs one."}, "notes": ["Each charge's spin was chosen at a k-point that splits degenerate levels, and in PBEsol unless another came close there, so a higher one may be the true one. Only the nearest neighbours are listed, so longer bonds may be left out.", "The remaining notes are on the crystal's structure and ground state.", "The gap in r²SCAN is typically 20 to 30% too narrow, by our tests."], "caution": "Some of these results are doubtful; see the notes after them.", "structure": {"cell": {"a": 7.023, "b": 4.938, "c": 9.896, "beta": 90.03}, "sites": [["Na", "4e", 0.0015, 0.2097, 0.1102], ["Na", "4e", 0.2642, 0.6837, 0.1397], ["Be", "4e", 0.499, 0.6582, 0.412], ["Si", "4e", 0.278, 0.156, 0.3419], ["O", "4e", 0.0605, 0.2354, 0.3756], ["O", "4e", 0.3143, 0.6635, 0.8787], ["O", "4e", 0.3174, 0.207, 0.1807], ["O", "4e", 0.4385, 0.168, 0.9254]], "relaxed_in": "r²SCAN", "starting_structure": "a calculated one from the Materials Project"}, "values": {"host_band_gap_eV": 6.53, "stable_charges": [2, 1, 0], "further_charges_may_be_stable": true, "transition_levels": [{"charges": "+2/+1", "above_valence_band_eV": 5.4, "below_conduction_band_eV": 1.13}, {"charges": "+1/0", "above_valence_band_eV": 6.35, "below_conduction_band_eV": 0.18}]}, "ground_state": {"method": "r²SCAN", "program": "our DFT code", "energy_above_hull_meV_per_atom": 0, "magnetic_order": "none"}, "notes_on_the_results": {"notes": ["Charges from +2 to 0 were calculated, in a supercell of 128 atoms whose images lie 12.1 Å apart. There, at one mean-value k-point, away from Γ, VASP relaxed 13 defect structures with PBEsol, and then, with r²SCAN, the best at each charge that the defect held. A relaxation stops, often at its first step in the second functional, once it is predicted to gain under 4 meV more in the first or 8 meV in the second, and that gain is counted. One that runs out of steps may have up to 50 meV left. The size correction (after Kumagai and Oba) uses a static permittivity of 4.8 to 7.7 by axis. Of two sites it is on the one that is lowest at a charge of +2, by 0.47 eV in PBEsol. Its other charges were started only there, and on another site its levels may differ.", "VASP then ran HSE06 on three of the defect's structures and on the perfect cell, with the atoms held. Those are the states that were stable in r²SCAN or might become so, and the hybrid hasn't tested any other charge. The valence-band top is the perfect cell's highest level, moved by r²SCAN's step from its k-point to the true top, and the gap of 6.5 eV is HSE06's by our DFT code.", "As the Fermi level rises through the gap, the defect's charge goes from +2 to +1, then 0. (+2/+1) lies 5.40 eV above the valence-band top and 1.13 eV below the conduction-band bottom. (+1/0) lies 6.35 eV above the valence-band top and 0.18 eV below the conduction-band bottom. No negative state was found to be stable in the gap.", "Counting from the valence-band top, the study from r²SCAN's energies, in the same gap, has (+2/+1) at 5.36 eV; (+1/0) at 6.29 eV.", "At a charge of +2, it has 6 O at 2.28 to 2.49 Å, where Na had 6 O at 2.31 to 2.66 Å. At a charge of +1, with one unpaired electron and 79% of the atoms' spin on one Pm, it has 6 O at 2.34 to 2.53 Å, where Na had 6 O at 2.31 to 2.66 Å. At a charge of 0, with two unpaired electrons and 75% of the atoms' spin on one Pm, it has 6 O at 2.39 to 2.69 Å, where Na had 6 O at 2.31 to 2.66 Å.", "The 4f electrons of Pm are held in the core, so any band edge, level or trapping that they would bring is left out. No run was made at a negative charge, since the search stops where PBEsol shows no level of the defect's own for more electrons, so such a state isn't ruled out.", "In r²SCAN another spin lay about as low at a charge of 0. The hybrid wasn't run with that spin, so such a charge may be more stable than it seems here.", "HSE06 often makes so wide a gap too narrow, by a few tenths of an eV or, in the widest, by over 2 eV, so levels may lie further from one edge or both than is given, and one just inside the true gap may be missed."]}, "run_times": {"this_property": ["Our DFT code, r²SCAN single point (32 atoms, 32 k-points): 15 s on 4 vCPUs (Intel Xeon 6975P-C).", "Our DFT code, HSE06 single point with band energies (32 atoms, 18 k-points, bands at 1 k-point): 2.2 min on 16 vCPUs (Intel Xeon).", "Our DFT code, r²SCAN single point with band energies (32 atoms, 72 k-points, bands at 4 k-points): 41 s on 4 vCPUs (Intel Xeon Platinum 8488C).", "Our DFT code, r²SCAN DFPT Γ-point phonons, permittivity and Born charges with their ground state (32 atoms, 32 k-points, further k-points of its own for the field's response): 40 s on 16 vCPUs (AMD EPYC).", "pydefect, finite-size charge corrections, 11 runs: 2 to 3 s each on 4 vCPUs, summing to 23 s.", "Its runs, timed or not, include those on the perfect crystal, and the semilocal search for the defect's structures."]}}